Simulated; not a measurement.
{"formula": "La2MgIr3P4", "space_group": "P-4m2", "property": "electric field gradients and quadrupole couplings", "method": {"name": "r²SCAN", "program": "dft", "known_error": "These runs use's own PAW data, which differ from the ground state's."}, "notes": ["The gradients are for atoms at rest. Vzz is the tensor's principal value of largest size. A coupling is the size of eQVzz/h, for the isotope's tabulated quadrupole moment Q (Stone, IAEA, INDC(NDS)-0833, 2021). A site's number counts its element's sites in the structure's order.", "Spin–orbit coupling is left out, which can move the gradients at and beside Ir. In our tests it moved some heavy elements' by next to nothing, and Bi's in Bi₂Se₃ by over half."], "caution": "Some of these results are doubtful; see the notes after them.", "structure": {"cell": {"a": 4.245, "c": 9.836}, "sites": [["La", "2g", 0, 0.5, 0.2628], ["Mg", "1a", 0, 0, 0], ["Ir", "1b", 0.5, 0.5, 0], ["Ir", "2g", 0, 0.5, 0.6059], ["P", "1c", 0.5, 0.5, 0.5], ["P", "1d", 0, 0, 0.5], ["P", "2g", 0, 0.5, 0.8555]], "relaxed_in": "r²SCAN", "starting_structure": "a calculated one from the Alexandria database"}, "values": {"sites": {"La": {"Vzz_1e21_V_per_m2": 2.91, "asymmetry": 0.01, "isotope": "139La", "quadrupole_coupling_size_MHz": 14.5, "highest_NQR_line_MHz": 3.11}, "Mg": {"Vzz_1e21_V_per_m2": 0.15, "asymmetry": 0.0, "isotope": "25Mg", "quadrupole_coupling_size_MHz": 0.704, "highest_NQR_line_MHz": 0.211}, "Ir1": {"Vzz_1e21_V_per_m2": -3.71, "asymmetry": 0.0, "Vzz_axis": "along c", "isotope": "191Ir", "quadrupole_coupling_size_MHz": 73.1, "highest_NQR_line_MHz": 36.6}, "Ir2": {"Vzz_1e21_V_per_m2": -5.65, "asymmetry": 0.93, "Vzz_axis": "along c (towards a neighbouring P)", "isotope": "191Ir", "quadrupole_coupling_size_MHz": 111, "highest_NQR_line_MHz": 63.2}, "P1": {"Vzz_1e21_V_per_m2": -2.78, "asymmetry": 0.0}, "P2": {"Vzz_1e21_V_per_m2": -2.68, "asymmetry": 0.0}, "P3": {"Vzz_1e21_V_per_m2": -3.77, "asymmetry": 0.01}}}, "ground_state": {"method": "r²SCAN", "program": "dft", "energy_above_hull_meV_per_atom": 50, "magnetic_order": "none"}, "notes_on_the_results": {"notes": ["By Löwdin's projections in the DFT code, Ir1's d orbitals hold 8.25 electrons, and dxy + dx²−y² − (dxz + dyz)/2 − dz² is +0.11, with z along the axis of Vzz; Ir2's d orbitals hold 8.02 electrons, and dxy + dx²−y² − (dxz + dyz)/2 − dz² is −0.14, with z along the axis of Vzz. These counts move charge from anions to cations, so they compare only between sites with like neighbours, and to about 0.03 electron. A positive imbalance makes Vzz more positive, but uneven p orbitals, which aren't counted, often outweigh it.", "The gradient at Ir1 and Ir2 is less sure than the known error says.", "At La, Mg, P1, P2 and P3, a coarser mesh of k-points may change the gradient by up to a quarter, or by 0.04 × 10²¹ V/m² where it is small.", "Where the asymmetry is near 1, Vzz's sign and axis say little."]}, "run_times": {"this_property": ["r²SCAN single point with electric field gradients (10 atoms, 2,250 k-points): 3.5 min on 4 vCPUs (Intel Xeon).", "r²SCAN single point with electric field gradients on a coarser k-mesh as a check (10 atoms, 1,024 k-points): 79 s on 4 vCPUs (Intel Xeon).", "r²SCAN single point (10 atoms, 486 k-points): 27 s on 4 vCPUs (AMD EPYC).", "Together these used 21 vCPU-minutes."]}}